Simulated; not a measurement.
{"title": "On amorphous AlOF, SiCl₂(CH₃)₂ hands one Cl to one Al atom, and leaves with one of the surface's halogen atoms", "sort": "barrier of a ligand exchange", "process": "A model of a step in thermal atomic layer etching. Materials and reagents are varied systematically, so this pair needn't be a known or workable etch.", "equation": "F* + SiCl₂(CH₃)₂ → Cl* + SiFCl(CH₃)₂", "notation": "A star marks what is bound to the surface. Each gas is the one written molecule, though some would condense or form dimers, as those of Al and Ga do strongly.", "surface": "amorphous AlOF. The reacting atom is one of the top Al atoms, chosen for its bonds to F. It starts with 4 F and 2 O as neighbours, of which 1 F is terminal. Only paths that hand the ligand to that atom were searched. A deeper search found a form 0.21 eV lower in r²SCAN+rVV10, from which no path was sought.", "series": [{"series": "On fluorides and fluorinated surfaces, SiCl₂(CH₃)₂ hands one Cl to a metal atom, and leaves with one of the surface's halogen atoms", "what_changes": "the surface", "here": "amorphous AlOF"}, {"series": "On amorphous AlOF, a reagent hands one Cl to one Al atom, and leaves with one of the surface's halogen atoms", "what_changes": "the reagent", "here": "SiCl₂(CH₃)₂"}, {"series": "On amorphous AlOF, a compound of Si hands one Cl to one Al atom, and leaves with one of the surface's halogen atoms", "what_changes": "the ligands that stay", "here": "SiCl₂(CH₃)₂"}], "method": {"slab": "The slab is the lowest of 16 melts that were quenched within about 25 ps by the learned potential PET-MAD with D3(BJ). Both its sides were relaxed in r²SCAN+rVV10 before its lowest atoms were held. For this record DFT relaxed all but the 50 held atoms of the slab's 108 (Al₃₆O₃₆F₃₆), in a periodic cell of 11.80 by 11.80 Å at 90° (1.39 nm²) that is 27.5 Å high.", "dft": "Plane-wave PAW DFT, with a cutoff of 570 eV (around which the plane waves fade out), the Γ point alone, Gaussian smearing of 0.02 eV and a dipole correction. Each gas is one molecule in a box, at the same cutoff. Structures were converged on r²SCAN+rVV10's own forces, to 0.03 eV/Å unless a doubt says otherwise, by our optimiser, in which a learned potential only chooses the next point. Each energy is then a single point with a search for lower electronic states, magnetic ones included. The values in HSE06-D3(BJ), rev-vdW-DF2, RPBE and ωB97M-V are such single points on r²SCAN+rVV10's structures, and not those methods' own minima or saddles. RPBE has no dispersion term, so can put a state that dispersion binds, as it does a large adsorbed molecule, far too high.", "search": "Paths were searched with the potential PET-MAD (PET-MAD-S 1.6, learned from r²SCAN without spin), with D3(BJ) added. From 30 choices of reacting atoms it relaxed 222 poses with the bonds half made, tried to climb from 33 of them to saddles, and drove the bonds from 20 other starts, and found 20 paths, repeats included. The choices were of these sorts: Si goes to a terminal F of the same Al atom; Si goes to a bridging F of the same Al atom; Si goes to a terminal F that isn't bonded to that Al atom; Si goes to a bridging F that isn't bonded to that Al atom. 6 of the lowest paths were then tried in DFT. The record gives one that runs downhill from the gas if there is one, and otherwise the lowest, preferring those without side reactions. Each saddle has a negative curvature in DFT, and was followed down on both sides. A lower path, or another reaction altogether, may exist. Any barrier between the gas and the path's start wasn't searched for in DFT. Where a path's products lie above its saddle, it was ranked mostly by their energy in the potential. The potential also searched for deeper bound states, from about 30 starts in which the ligand had already passed. In r²SCAN+rVV10, none had a rise to the products over 0.1 eV above the path's largest.", "zero_point_terms": "They are harmonic, from the vibrations of 16 atoms at and around the reacting bonds, with all the others held. None is given for a value whose free molecule isn't wholly among those atoms.", "warnings": "The optimiser's points go through the program's interface for dynamics, which can warn of a trajectory's energy whenever the search jumps to an unrelated structure. A real change of electronic state at a given structure shows against its single point, and is then listed as a doubt."}, "known_errors": ["This sort missed our check against the temperatures at which chlorosilanes begin to exchange Cl for F on fluoride powders, which tests only an order. Over 14 cases, the path's highest point over the free reagent in r²SCAN+rVV10 put 16 of 22 like pairs (73%) in the measured order, where the mark was 75% and chance gives 50%. No other reagent or sort of surface was tested. Si(CH₃)₄, which doesn't react, lay above SiCl₄ on 5 of the 5 fluorides that have both values, where the mark was 5 of 6. No single step's measured barrier was found.", "A search with twice the effort and another seed led DFT to a highest saddle or a product over 0.1 eV lower in 8 of 28 repeated cases (by up to 1.19 eV), and to another sort of outcome in 3. On bare oxides alone, it found a lower one in 4 of 7. A finer k-mesh changed 14 cases' energies by 0.003 eV on average (0.4% of their mean size), and by at most 0.01.", "Molecules and crystals passed our check of the changes between like cases, against measured or tabulated enthalpies, which include the vibrations that these energies lack. r²SCAN+rVV10's mean errors, with their shares of the enthalpies' mean size, were 0.17 eV (5%) for 19 sublimations of halides, 0.10 eV (9%) for 13 gaseous dimers and adducts, 0.31 eV (33%) for 9 gas reactions that each exchange two to four F for Cl (half of it from InF₃ alone) and 0.33 eV (35%) for 4 reactions that form gaseous acetylacetonates. In the first two groups its values mostly lie above the enthalpies. On r²SCAN+rVV10's structures the four shares were 4, 8, 50 and 52% in HSE06-D3(BJ); 11, 10, 39 and 46% in rev-vdW-DF2; 43, 42, 41 and 53% in RPBE; 4, 5, 35 and 24% in ωB97M-V.", "Energies are electronic ones, extrapolated to no smearing, with no zero-point, thermal or entropy terms and no spin–orbit coupling. They hold for this slab and coverage, and the slab's size wasn't varied for this case."], "doubts": ["An amorphous surface has many unlike sites, and this is one site of one small model.", "Some of these results are doubtful; see the notes after them."], "reacting_bonds": {"site_and_mechanism": "Si goes to a bridging F of the same Al atom", "bonds_to_form": ["Cl110–Al1", "Si109–F57"], "bonds_to_break": ["Si109–Cl110"], "bonds_free_to_break_or_stay": ["F57–Al1", "F57–Al3"]}, "outcome": "One saddle was found on the path.", "values": [{"quantity": "barrier", "definition": "The energy of the saddle less that of the adsorbed complex. The path itself starts 0.51 eV above the latter, and no barrier between those two was calculated.", "eV": {"r²SCAN+rVV10": 1.26, "HSE06-D3(BJ)": 1.32, "rev-vdW-DF2": 1.22, "RPBE": 1.62, "ωB97M-V": 1.19}, "agreement": "The slab's 4 methods with dispersion span 0.13 eV, or 10% of r²SCAN+rVV10's value.", "zero_point_term_to_add_eV": {"r²SCAN+rVV10": -0.02}}, {"quantity": "saddle's energy from the gas", "definition": "The energy of the saddle less that of the reactants apart. It's negative where the saddle lies below the gas's level.", "eV": {"r²SCAN+rVV10": 0.44, "HSE06-D3(BJ)": 0.42, "rev-vdW-DF2": 0.52, "RPBE": 1.74, "ωB97M-V": 0.37}, "agreement": "The slab's 4 methods with dispersion agree on the sign, and span 0.15 eV, or 34% of r²SCAN+rVV10's value. RPBE, without dispersion, has the same sign as r²SCAN+rVV10."}, {"quantity": "reverse barrier", "definition": "The energy of the saddle less that of the path's end.", "eV": {"r²SCAN+rVV10": 1.72, "HSE06-D3(BJ)": 1.77, "rev-vdW-DF2": 1.6, "RPBE": 1.86, "ωB97M-V": 1.68}, "agreement": "The slab's 4 methods with dispersion span 0.17 eV, or 10% of r²SCAN+rVV10's value.", "zero_point_term_to_add_eV": {"r²SCAN+rVV10": -0.02}}, {"quantity": "largest rise", "definition": "Each method's own largest rise from one state to a later one, between the reactants and the products, among the states that it calculated. In r²SCAN+rVV10 it's from the adsorbed complex to the saddle.", "eV": {"r²SCAN+rVV10": 1.26, "HSE06-D3(BJ)": 1.32, "rev-vdW-DF2": 1.22, "RPBE": 1.74, "ωB97M-V": 1.19}, "agreement": "The slab's 4 methods with dispersion span 0.13 eV, or 10% of r²SCAN+rVV10's value.", "zero_point_term_to_add_eV": {"r²SCAN+rVV10": -0.02}}, {"quantity": "adsorption energy", "definition": "The energy of the adsorbed complex less that of the reactants apart. It's negative where the gas binds, before it reacts. Only places near the reacting sites were searched.", "eV": {"r²SCAN+rVV10": -0.82, "HSE06-D3(BJ)": -0.9, "rev-vdW-DF2": -0.7, "RPBE": 0.12, "ωB97M-V": -0.82}, "agreement": "The slab's 4 methods with dispersion agree on the sign, and span 0.20 eV, or 24% of r²SCAN+rVV10's value. RPBE, without dispersion, has the opposite sign to r²SCAN+rVV10."}, {"quantity": "reaction energy", "definition": "The energy of the products apart less that of the reactants apart. It's negative where the step releases energy. The surface after was relaxed from this path's end, and may not be in its lowest form.", "eV": {"r²SCAN+rVV10": -0.14, "HSE06-D3(BJ)": -0.18, "rev-vdW-DF2": -0.1, "RPBE": 0.03, "ωB97M-V": -0.17}, "agreement": "The slab's 4 methods with dispersion agree on the sign, and span 0.08 eV, or 57% of r²SCAN+rVV10's value."}, {"quantity": "reaction energy before anything leaves", "definition": "The energy of the path's end less that of the reactants apart.", "eV": {"r²SCAN+rVV10": -1.28, "HSE06-D3(BJ)": -1.35, "rev-vdW-DF2": -1.08, "RPBE": -0.12, "ωB97M-V": -1.31}, "agreement": "The slab's 4 methods with dispersion agree on the sign, and span 0.27 eV, or 21% of r²SCAN+rVV10's value. RPBE, without dispersion, has the same sign as r²SCAN+rVV10."}, {"quantity": "desorption energy of what leaves", "definition": "The energy of the products apart less that of the path's end. It includes the surface's relaxation afterwards, and no barrier to it was searched for.", "eV": {"r²SCAN+rVV10": 1.14, "HSE06-D3(BJ)": 1.17, "rev-vdW-DF2": 0.97, "RPBE": 0.15, "ωB97M-V": 1.14}, "agreement": "The slab's 4 methods with dispersion agree on the sign, and span 0.20 eV, or 18% of r²SCAN+rVV10's value. RPBE, without dispersion, has the same sign as r²SCAN+rVV10."}, {"quantity": "reaction energy once the surface has settled", "definition": "The same equation's energy, with the surface after in the lowest form that a separate search found for the ligand on that atom. It was relaxed by DFT, at a cutoff of 570 eV throughout, and no path to it was calculated. This record's doubts don't cover that form. It counts from the lower form of the starting surface, and not from the path's own. In that form, 1 of the surface's own O has changed site. That state's energy includes this, on which the methods can differ much. Any moves count from a rebuilt surface, 0.21 eV below the prepared one in r²SCAN+rVV10, in which the Al atom has 4 F and 2 O as neighbours. An O and an F have also traded sites about 5 Å from that atom, which gives 0.05 eV of that gain.", "eV": {"r²SCAN+rVV10": -0.19, "rev-vdW-DF2": -0.1, "RPBE": -0.01, "HSE06-D3(BJ)": -0.19, "ωB97M-V": -0.18}, "agreement": "The slab's 4 methods with dispersion agree on the sign, and span 0.09 eV, or 47% of r²SCAN+rVV10's value."}], "rate_constants": {"about": "log₁₀ of rates in s⁻¹ over one saddle at one site, by harmonic transition-state theory. Each takes its method's energies, and r²SCAN+rVV10's quantum vibrations of the atoms that the zero-point terms cover, with those under 50 cm⁻¹ raised to that. The spread is that of the methods with dispersion. It isn't the whole error, since tunnelling, other paths, anharmonic motion and the other atoms' entropy are left out. None is given where a barrier is too low for the theory, or from a molecule that the method binds by under 3kT. They haven't been checked against measurements, and aren't rates of growth or etching.", "tables": [{"of": "From the adsorbed complex over the saddle. The molecule can desorb instead, so this doesn't rank gases by how readily they react.", "rates": [{"celsius": 150, "log10_per_second": {"r²SCAN+rVV10": -2.6, "HSE06-D3(BJ)": -3.3, "rev-vdW-DF2": -2.0, "RPBE": null, "ωB97M-V": -1.7}, "spread_in_decades": 1.6}, {"celsius": 250, "log10_per_second": {"r²SCAN+rVV10": 0.3, "HSE06-D3(BJ)": -0.3, "rev-vdW-DF2": 0.7, "RPBE": null, "ωB97M-V": 1.0}, "spread_in_decades": 1.3}, {"celsius": 350, "log10_per_second": {"r²SCAN+rVV10": 2.2, "HSE06-D3(BJ)": 1.7, "rev-vdW-DF2": 2.6, "RPBE": null, "ωB97M-V": 2.8}, "spread_in_decades": 1.1}]}, {"of": "Backwards from the path's end over the saddle. The molecule can desorb instead, so this doesn't rank gases by how readily they react.", "rates": [{"celsius": 150, "log10_per_second": {"r²SCAN+rVV10": -7.9, "HSE06-D3(BJ)": -8.5, "rev-vdW-DF2": -6.4, "RPBE": -9.6, "ωB97M-V": -7.4}, "spread_in_decades": 2.1}, {"celsius": 250, "log10_per_second": {"r²SCAN+rVV10": -4.0, "HSE06-D3(BJ)": -4.5, "rev-vdW-DF2": -2.8, "RPBE": -5.4, "ωB97M-V": -3.6}, "spread_in_decades": 1.7}, {"celsius": 350, "log10_per_second": {"r²SCAN+rVV10": -1.4, "HSE06-D3(BJ)": -1.8, "rev-vdW-DF2": -0.4, "RPBE": null, "ωB97M-V": -1.0}, "spread_in_decades": 1.4}]}]}, "states": {"about": "All of these are r²SCAN+rVV10's, unless a key names another method. An atom's number is its place in the cell, and a bonded neighbour is any atom within about 1.3 times the sum of the covalent radii, which at a saddle can be a mere contact. Energies count from the surface before the step, with any arriving gas far away. An imaginary wavenumber is from DFT's curvature along a direction that the optimiser's model gave, so its size is a lower limit. A slab's gap and edges are those of the whole thin slab at its k-points, surface states and underside included, so they aren't the material's own. Where a molecule has no bound empty level, its LUMO is a state of its box. The dipole is the whole cell's, and is positive where its positive end is on top.", "in_order": [{"state": "the surface before the step", "is": "a minimum", "lengths_Å": {"F57–Al1": 2.08, "F57–Al3": 1.75}, "bonded_neighbours_Å": {"Al1": "F51 1.69, F59 1.93, F38 1.98, F57 2.08, O92 1.82, O83 1.91", "Al3": "F57 1.75, O102 1.84, O81 1.85, O104 1.87, O92 1.89", "F57": "Al3 1.75, Al1 2.08"}, "bader_charges_e": {"Al1": 2.63, "Al3": 2.59, "F57": -0.89}, "gap_eV": {"r²SCAN+rVV10": 4.65, "HSE06-D3(BJ)": 5.74}, "band_edges_from_the_vacuum_eV": {"r²SCAN+rVV10": {"highest_filled": -7.95, "lowest_empty": -3.31}, "HSE06-D3(BJ)": {"highest_filled": -8.81, "lowest_empty": -3.07}}, "dipole_e_Å": -0.02}, {"state": "the arriving gas", "is": "a molecule of SiC₂H₆Cl₂", "lengths_Å": {"Si109–Cl110": 2.06}, "bonded_neighbours_Å": {"Si109": "C112 1.85, C116 1.85, Cl110 2.06, Cl111 2.06", "Cl110": "Si109 2.06"}, "bader_charges_e": {"Si109": 2.97, "Cl110": -0.79}, "homo_lumo_gap_eV": {"r²SCAN+rVV10": 7.34, "HSE06-D3(BJ)": 7.61}}, {"state": "the adsorbed complex", "is": "a minimum off the path, the lowest that was found with the gas whole, which may lie at another site", "energy_eV": -0.82, "lengths_Å": {"Si109–Cl110": 2.15, "Cl110–Al17": 2.51, "H115–F56": 2.19}, "bonded_neighbours_Å": {"Al17": "O104 1.80, O81 1.82, O86 1.85, O91 1.86, Cl110 2.51", "F56": "Al30 1.65", "Si109": "C112 1.83, C116 1.84, Cl111 2.05, Cl110 2.15", "Cl110": "Si109 2.15, Al17 2.51", "H115": "C112 1.09"}, "bader_charges_e": {"Al17": 2.58, "F56": -0.87, "Si109": 2.94, "Cl110": -0.8, "H115": 0.09, "sum over the atoms from the gas": 0.04}, "gap_eV": {"r²SCAN+rVV10": 4.71, "HSE06-D3(BJ)": 5.81}, "dipole_e_Å": 0.62, "other_bonds_since_the_reactants": "Al17–Cl110 formed"}, {"state": "the path's start", "is": "a minimum", "energy_eV": -0.32, "lengths_Å": {"Cl110–Al1": 3.99, "Si109–F57": 3.53, "Si109–Cl110": 2.06, "F57–Al1": 2.15, "F57–Al3": 1.74}}, {"state": "the saddle", "is": "a saddle", "energy_eV": 0.44, "lengths_Å": {"Cl110–Al1": 2.78, "Si109–F57": 1.94, "Si109–Cl110": 2.44, "F57–Al1": 3.58, "F57–Al3": 1.89}, "angles_deg": {"Si109–Cl110–Al1": 119, "F57–Al1–Cl110": 46, "Cl110–Si109–F57": 71, "Al1–F57–Si109": 105, "Al3–F57–Si109": 118}, "imaginary_wavenumber_per_cm": 103, "bonded_neighbours_Å": {"Al1": "F51 1.70, F59 1.95, F38 1.97, O92 1.81, O83 1.84, Cl110 2.78", "Al3": "O104 1.87, O81 1.88, O92 1.89, O102 1.91, F57 1.89, Cl110 2.42", "F57": "Al3 1.89, Si109 1.94", "Si109": "C116 1.84, C112 1.85, F57 1.94, Cl111 2.10, Cl110 2.44", "Cl110": "Al3 2.42, Al1 2.78, Si109 2.44"}, "bader_charges_e": {"Al1": 2.62, "Al3": 2.59, "F57": -0.91, "Si109": 2.94, "Cl110": -0.78}, "gap_eV": {"r²SCAN+rVV10": 4.71, "HSE06-D3(BJ)": 5.64}, "dipole_e_Å": -0.03}, {"state": "the path's end", "is": "a minimum", "energy_eV": -1.28, "lengths_Å": {"Cl110–Al1": 2.57, "Si109–F57": 1.7, "Si109–Cl110": 4.5, "F57–Al1": 5.82, "F57–Al3": 3.47}, "bonded_neighbours_Å": {"Al1": "F51 1.71, F38 1.94, F59 1.96, O92 1.84, O83 1.86, Cl110 2.57", "Al3": "O81 1.84, O102 1.84, O104 1.85, O92 1.90, Cl110 2.21", "F57": "Si109 1.70, Al17 1.94", "Si109": "F57 1.70, C116 1.83, C112 1.83, Cl111 2.04", "Cl110": "Al3 2.21, Al1 2.57"}, "bader_charges_e": {"Al1": 2.62, "Al3": 2.56, "F57": -0.92, "Si109": 3.04, "Cl110": -0.82}, "gap_eV": {"r²SCAN+rVV10": 4.71, "HSE06-D3(BJ)": 5.81}, "dipole_e_Å": 0.54, "other_bonds_since_the_reactants": "Al3–Cl110 and Al17–F57 formed"}, {"state": "the surface after the step", "is": "a minimum", "lengths_Å": {"Cl110–Al1": 2.6}, "bonded_neighbours_Å": {"Al1": "F51 1.71, F38 1.93, F59 1.96, O92 1.83, O83 1.86, Cl110 2.60", "Al3": "O102 1.84, O81 1.85, O104 1.87, O92 1.90, Cl110 2.19", "Cl110": "Al3 2.19, Al1 2.60"}, "bader_charges_e": {"Al1": 2.62, "Al3": 2.56, "Cl110": -0.82}, "gap_eV": {"r²SCAN+rVV10": 4.67, "HSE06-D3(BJ)": 5.76}, "band_edges_from_the_vacuum_eV": {"r²SCAN+rVV10": {"highest_filled": -8.02, "lowest_empty": -3.35}, "HSE06-D3(BJ)": {"highest_filled": -8.87, "lowest_empty": -3.1}}, "dipole_e_Å": -0.07, "other_bonds_since_the_reactants": "Al3–Cl110 formed"}, {"state": "the leaving gas", "is": "a molecule of SiC₂H₆ClF", "lengths_Å": {"Si109–F57": 1.6}, "bonded_neighbours_Å": {"F57": "Si109 1.60", "Si109": "F57 1.60, C112 1.84, C116 1.84, Cl111 2.06"}, "bader_charges_e": {"F57": -0.87, "Si109": 3.08}, "homo_lumo_gap_eV": {"r²SCAN+rVV10": 7.41, "HSE06-D3(BJ)": 7.7}}]}, "structures": {"about": "Positions in Å of the reacting groups and the atoms that hold them, with the vacuum along +z. The minima and saddles are r²SCAN+rVV10's. The slab is periodic in its plane, so two bonded atoms may be printed a cell apart.", "the path's start": "Al1 8.34 4.40 13.26; Al3 8.19 7.27 13.66; Al17 9.29 9.74 13.33; F38 10.27 4.70 13.21; F51 8.59 2.88 13.96; F57 8.69 5.96 14.69; F59 6.57 4.74 13.95; O81 9.19 8.21 12.43; O83 7.48 3.70 11.72; O92 8.26 5.95 12.30; O102 6.37 7.45 13.88; O104 8.20 8.94 14.50; Si109 10.73 5.29 17.49; Cl110 9.46 3.74 17.03; Cl111 11.91 4.69 19.07; C112 9.76 6.77 17.99; H113 10.43 7.61 18.22; H114 9.09 7.08 17.18; H115 9.16 6.57 18.88; C116 11.84 5.60 16.04; H117 12.29 4.66 15.70; H118 11.24 6.01 15.22; H119 12.63 6.30 16.29", "the saddle": "Al1 8.33 4.30 13.18; Al3 8.35 7.32 13.74; Al17 9.27 9.79 13.29; F38 10.27 4.62 13.27; F51 8.56 2.77 13.89; F57 10.13 7.16 14.36; F59 6.53 4.66 13.84; O81 9.04 8.33 12.32; O83 7.51 3.70 11.65; O92 8.34 5.95 12.44; O102 6.45 7.45 13.88; O104 8.21 9.02 14.50; Si109 10.42 6.84 16.25; Cl110 8.36 5.73 15.56; Cl111 9.67 6.60 18.20; C112 10.98 8.60 16.35; H113 11.50 8.75 17.30; H114 11.66 8.86 15.54; H115 10.12 9.28 16.34; C116 11.66 5.49 16.06; H117 11.19 4.50 16.08; H118 12.23 5.59 15.14; H119 12.35 5.55 16.90", "the path's end": "Al1 8.33 4.34 13.22; Al3 8.16 7.32 13.70; Al17 9.47 9.70 13.59; F38 10.25 4.59 13.11; F51 8.55 2.80 13.93; F57 10.58 9.36 15.14; F59 6.53 4.71 13.91; O81 9.27 8.21 12.54; O83 7.50 3.71 11.69; O92 8.24 5.97 12.37; O102 6.33 7.46 13.86; O104 8.10 8.99 14.51; Si109 10.76 9.64 16.80; Cl110 8.86 5.88 15.22; Cl111 9.22 8.60 17.66; C112 10.51 11.44 17.02; H113 10.61 11.68 18.08; H114 11.28 11.99 16.48; H115 9.52 11.77 16.70; C116 12.36 8.87 17.22; H117 12.37 7.81 16.95; H118 13.17 9.37 16.70; H119 12.53 8.94 18.30"}, "notes_on_the_results": {"doubts": ["The path's start lies 0.51 eV above the adsorbed complex. No path up to it was converged, so a higher saddle may lie there.", "In the adsorbed complex, from which the barrier counts, the gas is bonded to Al17 and not to the reacting site. It binds there by 0.82 eV in r²SCAN+rVV10, so much of that value may be its release, and not the reaction's own barrier."]}, "run_times": ["search for a molecule's low forms with the learned potential OrbMol-v2, 2 runs (11 atoms): 19 s each on 8 vCPUs (AMD EPYC).", "search for the step's paths with the learned potential PET-MAD and D3(BJ) (119 atoms): 4,757 s on 16 vCPUs (AMD EPYC).", "r²SCAN+rVV10 relaxation, with the learned potential PET-MAD choosing the steps, 20 runs (108 to 119 atoms): 36 to 246 s each on 16 vCPUs (AMD EPYC, Intel Xeon, Intel Xeon 6975P-C).", "r²SCAN+rVV10 single point, with a search for lower electronic states, 23 runs (108 to 119 atoms): 50 to 262 s each on 16 vCPUs (AMD EPYC, AMD EPYC 9755, Intel Xeon).", "r²SCAN+rVV10 relaxation of a molecule in the DFT code, with the learned potential PET-MAD choosing the steps, 3 runs (11 atoms): 19 to 33 s each on 8 vCPUs (AMD EPYC).", "r²SCAN+rVV10 single point of a molecule in the DFT code, with a search for lower electronic states, 5 runs (11 atoms): 23 to 40 s each on 8 vCPUs (AMD EPYC).", "r²SCAN+rVV10 search for saddles and their ends in the DFT code, with the learned potential PET-MAD choosing the steps (119 atoms): 1,725 s on 16 vCPUs (AMD EPYC).", "rev-vdW-DF2 single point of a molecule in the DFT code, with a search for lower electronic states, 4 runs (11 atoms): 21 to 32 s each on 8 vCPUs (AMD EPYC).", "RPBE single point of a molecule in the DFT code, with a search for lower electronic states, 4 runs (11 atoms): 11 to 16 s each on 8 vCPUs (AMD EPYC).", "HSE06-D3(BJ) single point of a molecule in the DFT code, with a search for lower electronic states, 4 runs (11 atoms): 25 to 34 s each on 8 vCPUs (AMD EPYC).", "ωB97M-V single point of a molecule in the DFT code, with a search for lower electronic states, 2 runs (11 atoms): 68 to 112 s each on 8 vCPUs (AMD EPYC).", "rev-vdW-DF2 single point, with a search for lower electronic states, 3 runs (108 atoms): 51 to 81 s each on 16 vCPUs (AMD EPYC, AMD EPYC 9755, Intel Xeon).", "RPBE single point, with a search for lower electronic states, 3 runs (108 atoms): 22 to 40 s each on 16 vCPUs (AMD EPYC, AMD EPYC 9755).", "HSE06-D3(BJ) single point, with a search for lower electronic states (108 atoms): 13 s on one H200.", "ωB97M-V single point, with a search for lower electronic states (108 atoms): 27 s on one H200.", "rev-vdW-DF2 single points on 4 structures in the DFT code, with a search for lower electronic states (119 atoms): 347 s on 16 vCPUs (Intel Xeon).", "RPBE single points on 4 structures in the DFT code, with a search for lower electronic states (119 atoms): 109 s on 16 vCPUs (AMD EPYC).", "HSE06-D3(BJ) single points on 4 structures in the DFT code, with a search for lower electronic states (119 atoms): 50 s on one H200.", "ωB97M-V single points on 4 structures in the DFT code, with a search for lower electronic states (119 atoms): 109 s on one H200.", "r²SCAN+rVV10 force constants by finite differences in the DFT code, 5 runs (108 to 119 atoms): 627 to 1,494 s each on 16 vCPUs (AMD EPYC, Intel Xeon).", "r²SCAN+rVV10 force constants by finite differences in the DFT code, 2 runs (11 atoms): 143 to 150 s each on 8 vCPUs (AMD EPYC).", "search for bound states with the learned potential PET-MAD and D3(BJ) (119 atoms): 410 s on 16 vCPUs (AMD EPYC).", "search for low forms with the learned potential PET-MAD and D3(BJ), 5 runs (104 to 108 atoms): 659 to 4,035 s each on 16 vCPUs (AMD EPYC, Intel Xeon).", "search for low forms with the learned potential PET-MAD and D3(BJ) (108 atoms): 3,454 s on 32 vCPUs (AMD EPYC).", "HSE06-D3(BJ) single point, with a search for lower electronic states (108 atoms): 13 s on one H100.", "ωB97M-V single point, with a search for lower electronic states (108 atoms): 32 s on one H100.", "HSE06-D3(BJ) single point, with a search for lower electronic states (108 atoms): 182 s on 16 vCPUs (AMD EPYC).", "ωB97M-V single point, with a search for lower electronic states (108 atoms): 413 s on 16 vCPUs (AMD EPYC).", "r²SCAN+rVV10 relaxation of a molecule in the DFT code, with the learned potential OrbMol-v2 choosing the steps, 2 runs (11 atoms): 19 to 20 s each on 16 vCPUs (AMD EPYC).", "a run of the DFT code that needed more memory, 2 runs (11 atoms): 52 to 53 s each on 8 vCPUs (AMD EPYC).", "ωB97M-V single point of a molecule in the DFT code, with a search for lower electronic states, 2 runs (11 atoms): 19 to 21 s each on one H200."]}